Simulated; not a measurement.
{"compound": "SiH4", "formula": "H4Si", "g_per_mol": 32.1, "smiles": "[SiH4]", "crystal": "This packing is hypothetical. The start is the measured structure of GeH4 (at 5 K, deuterated, Maley et al., 2008, doi:10.1107/S0108768108010379; COD 2104155), with its Ge replaced by Si. A real crystal of the compound, if there is one, may pack or join in another way, which would probably make it less volatile. As it's used here, it's in P2_12_12_1 and is made of molecules, with 4 H4Si in a primitive cell.", "method": "Plane-wave PAW DFT in VASP 6.6.1, at 520 eV, without spin–orbit coupling. rev-vdW-DF2 relaxed the crystal, with its cell and in its starting symmetry unless a mode at Γ proved clearly unstable, and the free molecule. r²SCAN-D4, r²SCAN+rVV10 and, in all but the dearest crystals, PBE0-D4 are single points on those structures. The compound is taken to stay this crystal and to evaporate whole: melting, other crystal forms, the loss of a ligand and decomposition weren't calculated, so a value doesn't show that it can be sublimed. Each molecule is in a cube that keeps it over 9 Å from its images, with a dipole correction. The crystal's k-mesh is 4×2×2 for its energies, in a primitive cell of 4.5×7.2×8.0 Å. PBE0's exact exchange is cut off at 7 Å in both phases. No larger or smaller molecule was tried in the vapour. Every method shares rev-vdW-DF2's harmonic vibrations. The crystal has no thermal expansion or disorder, which overstates the entropy of sublimation and the pressure. The gas is ideal, with one conformer and any mirror image. Above its melting point the real pressure is the liquid's, which is lower. The vibrations come from finite differences, of 0.015 Å in the gas and 0.015 Å in the crystal, in a cell of 80 atoms at one k-point, with Phonopy and no dipole–dipole correction. Imaginary modes count as real, and none as under 8 cm⁻¹.", "known_errors": ["In a check against measurements, rev-vdW-DF2 met our marks for enthalpies and temperatures, but missed our mark for changes between like compounds. They're mostly halides, carbonyls, cyclopentadienyls and β-diketonates, with no amide or alkoxide. Some vibrations, single points and gases' shapes were redone after its first scores.", "On 69 measured crystals the enthalpy's mean error was 13% in rev-vdW-DF2, 13% in r²SCAN-D4, 19% in r²SCAN+rVV10 and 11% in PBE0-D4, with biases of +8%, +3%, +17% and +3%. Part of that is the measurements', as two of one compound differ by 13% on average, in the 39 that have several. In rev-vdW-DF2 the change between 92 like pairs was off by 14 kJ/mol (81% of its mean size), with the right sign in 40 of the 53 changes of 10 kJ/mol or more.", "On 29, the kelvins at which a measured pressure is reached were off by 8%, 12%, 8% and 12%, in that order of methods, and the pressures by a mean 1.0, 1.6, 1.0 and 1.7 powers of ten. For the 16 metal-organics, hypothetical packings included, log10 of the calculated pressure over the measured one averaged +1.2, +1.9, +0.1 and +2.4, and 9 M(acac)3's entropies of sublimation were 12 to 20% too high, which r²SCAN+rVV10's high enthalpies offset.", "Hypothetical packings were off by 24% in 25 enthalpies and 15% in 6 temperatures, in rev-vdW-DF2. The worst temperature, ZrBr4's, was off by -44%.", "A second DFT program, our DFT code, repeated 44 early crystals' static energies on the same structures. It differed by a mean 1.5% in r²SCAN+rVV10, but was always lower in rev-vdW-DF2: by 4 to 7% for compounds with carbon, and by up to 18% for halides.", "In small crystals, 680 eV (six tested) or finer grids (five) moved the static energies by 0.6% at most. Another 3 Å on the least vacuum and the mesh's least repeat (eleven) moved them by up to 0.3%, or 2% in SbI3. A larger cell for the vibrations moved six crystals' entropies by up to 1.6%, and their lowest optical modes by up to 7%, but in 39 whose first cell had forces of over 0.04 eV/Å it moved the entropy by up to 6%, and in 17 of those a low mode by 10 to 58%. ", "For a random 30 early molecules of over 35 atoms, a longer search of the gas's shapes, from another seed, gained at most 0.6 kJ/mol (0.3% of the static energy). "], "spin": {"net_unpaired_electrons": "0", "about": "No other spin of the crystal's own molecule was calculated."}, "sublimation": [{"change": "SiH4, crystal → SiH4, gas", "static_energy_kJ_per_mol": {"rev-vdW-DF2": 21.0, "r²SCAN-D4": 17.3, "r²SCAN+rVV10": 18.6, "PBE0-D4": 21.1, "range": "3.8 kJ/mol, 19% of their mean size"}, "enthalpy_at_298_K_kJ_per_mol": {"rev-vdW-DF2": 16.2, "r²SCAN-D4": 12.5, "r²SCAN+rVV10": 13.8, "PBE0-D4": 16.3, "range": "3.8 kJ/mol, 26% of their mean size"}, "entropy_at_298_K_and_1_bar_J_per_mol_K": 111, "zero_point_change_kJ_per_mol": -3.4}], "vapour_pressure_over_the_crystal": {"°C": [-175, -125, 25], "log10_Pa": {"r²SCAN-D4": [3.5, 6.2, 8.6], "r²SCAN+rVV10": [2.8, 5.7, 8.4], "PBE0-D4": [4.8]}, "K_at_which_it_is_133_Pa_(1_Torr)": {"rev-vdW-DF2": 104, "r²SCAN-D4": 84, "r²SCAN+rVV10": 91, "PBE0-D4": 105, "range": "21 K, 22% of their mean size"}}, "parts_of_the_first_static_energy_kJ_per_mol": {"parting_the_rigid_molecules_in_rev-vdW-DF2": 21.1, "their_relaxing_in_the_gas_in_rev-vdW-DF2": 0.0, "the_D4_term_of_r²SCAN-D4": 10.6, "the_D4_term_of_PBE0-D4": 21.8}, "in_rev-vdW-DF2": {"crystal": {"stability": "In its first symmetry it had an imaginary mode at Γ, so it was pushed along that and relaxed again. That gained under 0.1 kJ/mol, so the first form was kept.", "density_g_per_cm3": 0.815, "short_contacts_between_molecules_Å": {"Si···Si": 4.1, "Si···H": 3.27, "H···H": 2.63}, "lowest_optical_modes_at_Γ_cm-1": "45i 47 58 60 68 70 76 90 90 92 100 105", "space_group": "P2_12_12_1", "hall_symbol": "P 2ac 2ab", "cell_Å_and_degrees": [4.523, 7.209, 8.024, 90.0, 90.0, 90.0], "fractional_sites": "Si 0.8421 0.4893 0.8565; H 0.6086 0.6283 0.8162; H 0.7011 0.3135 0.9140; H 0.0216 0.4508 0.7039; H 0.0394 0.5634 0.9898"}, "gas": {"SiH4": {"search": "The learned potential OrbMol-v2 relaxed 8 shaken starts, with any groups turned, and no other isomer tried. DFT relaxed the shape that it has in the crystal's start, and the potential's lowest. They ended within 0.3 kJ/mol.", "dipole_D": 0.0, "symmetry_within_0.3_Å": {"symmetry_number": 12}, "lowest_modes_cm-1": "886 886 886 948 948 2172 2183 2183 2183", "structure_Å": "Si 0.000 0.000 0.000; H 0.995 0.839 -0.726; H -0.930 0.880 0.762; H -0.775 -0.811 -0.980; H 0.710 -0.907 0.944"}}}, "doubts": ["Some of these results are doubtful; see the notes after them."], "notes_on_the_results": {"doubts": ["The crystal has an imaginary mode, of 45i cm⁻¹, so the entropy is less sure."]}, "run_times": ["r²SCAN single point on a molecule, to choose its spin, in VASP (5 atoms): 23 s on 16 vCPUs (AMD EPYC).", "rev-vdW-DF2 relaxation of a crystal and its cell in VASP, 2 runs (20 atoms): 37 to 93 s each on 16 vCPUs (AMD EPYC).", "rev-vdW-DF2 force constants of a crystal by finite differences in VASP (80 atoms): 443 s on 16 vCPUs (AMD EPYC).", "phonons and free energies from the force constants, in Phonopy (20 atoms): 3 s on 4 vCPUs (AMD EPYC).", "single points on a crystal, up to r²SCAN+rVV10, in VASP (20 atoms): 28 s on 16 vCPUs (AMD EPYC).", "single points on a crystal, up to PBE0, in VASP (20 atoms): 30 s on 16 vCPUs (Intel Xeon).", "rev-vdW-DF2 single point on a molecule in its crystal's shape, in VASP (5 atoms): 71 s on 16 vCPUs (AMD EPYC).", "a search of a molecule's shapes, with the learned potential OrbMol-v2 (5 atoms): 9 s on 8 vCPUs (AMD EPYC).", "rev-vdW-DF2 relaxation of a molecule in VASP, 2 runs (5 atoms): 74 to 82 s each on 16 vCPUs (AMD EPYC, Intel Xeon).", "rev-vdW-DF2 force constants of a molecule by finite differences in VASP (5 atoms): 277 s on 16 vCPUs (AMD EPYC).", "single points on a molecule, up to r²SCAN+rVV10, in VASP (5 atoms): 102 s on 16 vCPUs (AMD EPYC).", "single points on a molecule, up to PBE0, in VASP (5 atoms): 54 s on 16 vCPUs (AMD EPYC)."]}